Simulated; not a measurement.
{"formula": "Ga7AlO12", "space_group": "P-1", "property": "point defect", "of": {"defect": "Al on Ga's site", "site": ["Ga", "2i", 0.0935, 0.0899, 0.7048]}, "method": {"name": "r²SCAN supercell at one k-point, searched from several starting structures in PBEsol, corrected for its size, and set against HSE06's band edges", "program": "VASP 6.6.1, with our DFT code for the band edges and the permittivity, and pydefect 0.10.1 for the correction", "known_error": "This sort of defect wasn't checked systematically, but donors' levels deeper than 0.1 eV were 0.4 eV from measured ones on average, and anion vacancies' 0.6 eV; formation energies were 0.5 eV off for Schottky and Frenkel pairs, nearly all in halides, and a like calculation of neutral oxygen vacancies was 0.8 eV off."}, "notes": ["O₂ is taken as no richer than at 1000 K and 1 bar, and all else is at 0 K.", "An electron that might trap itself beside it wasn't sought. Only the nearest neighbours are listed, so longer bonds may be left out. HSE06 often makes so wide a gap too narrow, by a few tenths of an eV or, in the widest, by over 2 eV, so levels may lie further from one edge or both than is given, and one just inside the true gap may be missed. The edges' error also passes into the formation energies of charged states, and of those with a shallow or localised carrier.", "The remaining notes are on the crystal's structure and ground state.", "The gap in r²SCAN is typically 20 to 30% too narrow, by our tests."], "caution": "Some of these results are doubtful; see the notes after them.", "structure": {"cell": {"a": 7.48, "b": 7.593, "c": 8.363, "alpha": 72.73, "beta": 75.3, "gamma": 67.4}, "sites": [["Ga", "2i", 0.0273, 0.291, 0.2881], ["Ga", "2i", 0.0935, 0.0899, 0.7048], ["Ga", "2i", 0.1635, 0.6586, 0.0444], ["Ga", "2i", 0.2259, 0.4576, 0.4614], ["Ga", "2i", 0.2768, 0.0415, 0.0368], ["Ga", "2i", 0.3427, 0.8434, 0.4545], ["Ga", "2i", 0.4102, 0.4113, 0.7969], ["Al", "2i", 0.4709, 0.21, 0.2102], ["O", "2i", 0.0376, 0.3103, 0.5267], ["O", "2i", 0.0516, 0.276, 0.0557], ["O", "2i", 0.1235, 0.8831, 0.618], ["O", "2i", 0.1249, 0.8677, 0.1315], ["O", "2i", 0.197, 0.4721, 0.6954], ["O", "2i", 0.2207, 0.4358, 0.2195], ["O", "2i", 0.2924, 0.0622, 0.2753], ["O", "2i", 0.3099, 0.0189, 0.8047], ["O", "2i", 0.3752, 0.6338, 0.3697], ["O", "2i", 0.3802, 0.6229, 0.878], ["O", "2i", 0.4496, 0.2231, 0.4359], ["O", "2i", 0.4619, 0.1936, 0.9779]], "relaxed_in": "r²SCAN", "starting_structure": "an ordered model of a disordered alloy, made by putting other elements into a structure from the Materials Project or the Crystallography Open Database and relaxing it with the learned potential PET-OMat"}, "values": {"host_band_gap_eV": 4.38, "stable_charges": [0], "transition_levels": [], "formation_energy_with_fermi_level_at_valence_band_top_eV": {"0": 0.0}, "formation_energy_with_fermi_level_in_mid_gap_eV": 0.0, "growth_for_these_energies": {"favours_the_defect": "most", "chemical_potentials_from_elements_at_0_K_eV": {"Al": -6.62, "Ga": -3.57}, "in_equilibrium_with": ["solid Al₂O₃ from the Materials Project"]}}, "ground_state": {"method": "r²SCAN", "program": "our DFT code", "energy_above_hull_meV_per_atom": 2, "magnetic_order": "none"}, "notes_on_the_results": {"notes": ["Charges from +2 to −2 were calculated, in a supercell of 120 atoms whose images lie 9.7 Å apart. There, at one mean-value k-point, away from Γ, VASP relaxed 16 defect structures with PBEsol, and then, with r²SCAN, the best at each charge that the defect held. A relaxation stops, often at its first step in the second functional, once it is predicted to gain under 4 meV more in the first or 8 meV in the second, and that gain is counted. One that runs out of steps may have up to 50 meV left. The size correction (after Kumagai and Oba) uses a static permittivity of 9.6 to 12.1 by axis. Of three sites it is on the one that is lowest at a charge of 0, by 0.00 and 0.01 eV in PBEsol. Its other charges were started only there, and on another site its levels may differ. Of the seven sites that Ga has, only three were calculated.", "Aligned by the mean electrostatic potential, HSE06's valence-band top lies 0.85 eV below r²SCAN's, and its conduction-band bottom 0.31 eV above r²SCAN's, whose gap is 3.21 eV with the supercell's settings. Unless it is said below, a deep level stays put while those edges move, so its depth changes by that edge's shift.", "At a charge of 0, it has 4 O at 1.76 to 1.80 Å, where Ga had 4 O at 1.83 to 1.87 Å. At a charge of +1 the defect has the localised hole. 77% of its orbital is on one O. The O's 2 bonds to Ga, of 1.83 to 1.94 Å, lengthen by between 0.11 and 0.16 Å, and its bond to Al, of 1.88 Å, lengthens by 0.11 Å.", "These energies put the crystal 2 meV per atom above its competing phases of other formulas, which is within the functional's error, so it is taken as level with them, which narrows the chemical potentials' range or fixes them.", "The following capture's numbers are only for information, and aren't settled, since the energy of one of its two charges isn't. At a charge of +1 the defect can capture an electron from the conduction-band bottom, which frees 3.75 eV. The atoms then move, by 2.3 amu^½ Å in mass-weighted distance, and give 1.18 eV to phonons, so the emission peaks at 2.57 eV. Of that relaxation, 0.31 eV is the correction for the cell's size, mostly for the ions' polarisation beyond it. The motion and its forces are only those within the cell. By the forces that set off that motion, the phonons' mean energy is 59 meV, and so the Huang–Rhys factor is 20. That makes the band 0.62 eV wide at half its height in the cold, and 0.69 eV at 300 K. The two states' parabolas cross 1.4 eV up, which is the classical barrier to capture without light. Any error in HSE06's gap passes into these energies.", "A hole traps itself beside it by 0.63 eV, and in the perfect crystal by 0.63 eV, so the defect hardly binds it, and the energy and levels at a charge of +1 aren't counted.", "These numbers aren't settled, and are only for information. With the Fermi level at the valence-band top, the formation energy came out at 0.65 eV at a charge of +2 and −0.63 eV at +1. A localised carrier's energy is from an orbital of the distorted cell without it, and moves with its band edge from r²SCAN to HSE06. Counted from the valence-band top, the runs put the level (+1/0) at 0.63 eV."]}, "run_times": {"this_property": ["Our DFT code, r²SCAN single point (40 atoms, 3×3×3 k-mesh): 16 s on 4 vCPUs (AMD EPYC 9R45).", "Our DFT code, HSE06 single point with band energies (40 atoms, 18 k-points, bands at 1 k-point): 4.1 min on 16 vCPUs (AMD EPYC).", "Our DFT code, r²SCAN single point with band energies (40 atoms, 48 k-points, bands at 4 k-points): 19 s on 16 vCPUs (AMD EPYC).", "Our DFT code, r²SCAN DFPT Γ-point phonons, permittivity and Born charges with their ground state (40 atoms, 3×3×3 k-mesh, further k-points of its own for the field's response): 4.3 min on 16 vCPUs (AMD EPYC).", "pydefect, finite-size charge corrections, 18 runs: 2 to 7 s each on 4 vCPUs (AMD EPYC), summing to 51 s.", "Its runs, timed or not, include those on the perfect crystal, and any on an element, but not those behind its hull of competing phases."]}}